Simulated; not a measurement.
{"formula": "Sr4InGa2", "space_group": "R-3m", "property": "Bader charges", "method": {"name": "r²SCAN, with Bader's analysis of the density", "program": "our DFT code", "known_error": "In our tests on over 100 crystals, our DFT code's and VASP's mean charges of an element differed by 0.01 e in the median, and by about 0.3 e at most, in perchlorates, where our DFT code's match a calculation with all the electrons."}, "notes": ["Sites are numbered by element in the order of the structure's list, and are given only where an element's atoms differ by 0.05 e or more.", "A Bader charge is not an oxidation state: in a salt it's usually smaller, and in an alloy it also counts how the atoms share the space.", "Our own script averages the atoms' charges, and gives any maximum of the density on a bond between two like atoms of a non-metal or metalloid to those atoms.", "Electrons between the atoms, as in an electride, count as an atom's unless the density has a maximum there."], "caution": "The crystal's structure or ground state is in some doubt; see the notes after the results.", "structure": {"cell": {"a": 5.565, "c": 27.245}, "sites": [["Sr", "6c", 0, 0, 0.1262], ["Sr", "6c", 0, 0, 0.3777], ["In", "3a", 0, 0, 0], ["Ga", "6c", 0, 0, 0.2519]], "relaxed_in": "r²SCAN", "starting_structure": "a calculated one from the Alexandria database"}, "values": {"mean_charges_e": {"Sr": 1.23, "In": -1.11, "Ga": -1.9}, "charges_of_unlike_sites_e": {"Sr1": 1.2, "Sr2": 1.25}, "mean_basin_volumes_Å3": {"Sr": 24.5, "In": 40.7, "Ga": 52.4}}, "ground_state": {"method": "r²SCAN", "program": "our DFT code", "energy_above_hull_meV_per_atom": 107, "magnetic_order": "ferrimagnetic"}, "notes_on_the_results": {"notes": ["The remaining notes are on the crystal's structure and ground state.", "DFT often gives a metal weak moments that the real one lacks, so this one's may not be real."]}, "run_times": {"this_property": ["Our DFT code, r²SCAN single point with Bader charges (7 atoms, 392 k-points, spin-polarised): 1.8 min on 4 vCPUs (Intel Xeon)."]}}